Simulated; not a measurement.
{"formula": "Ho2Rh3Ge5", "space_group": "Ibam", "property": "plasma frequency and Fermi velocity", "method": {"name": "r²SCAN", "program": "Our DFT code and BoltzTraP2 26.3.1", "known_error": "In our tests on 28 metals, its plasma frequencies missed the measured ones by 13% in the median and were mostly too high, most of all in the magnets Fe and FeSn, at 1.7 and 2.6 times the measured."}, "notes": ["BoltzTraP2 interpolated the bands from 3928 irreducible k-points. The sums over the Fermi surface are at 300 K, without spin–orbit coupling. The plasma frequency is Drude's, unscreened. All electrons are taken to have one mean free path λ, which isn't calculated. Correlations that make electrons heavier are left out.", "The remaining notes are on the crystal's structure and ground state.", "Ho is calculated as trivalent, with its 4f electrons held in the core, so their moment and levels are left out. Its PAW file is pslibrary's, regenerated with an added f projector that was set by agreement with VASP."], "caution": "The crystal's structure or ground state is in some doubt; see the notes after the results.", "values": {"plasma_frequency_eV": 2.62, "rms_fermi_velocity_1e5_m_per_s": 3.37, "resistivity_times_mean_free_path_1e-16_ohm_m2": 26.6, "lowest_plasma_frequency_eV": 2.35, "highest_plasma_frequency_eV": 2.86, "resistivity_times_mean_free_path_along_best_axis_1e-16_ohm_m2": 23.4, "resistivity_times_mean_free_path_along_worst_axis_1e-16_ohm_m2": 34.0}, "structure": {"cell": {"a": 10.05, "b": 11.832, "c": 5.904}, "sites": [["Ho", "8j", 0.228, 0.3649, 0], ["Rh", "4a", 0, 0, 0.25], ["Rh", "8j", 0.107, 0.6426, 0], ["Ge", "4b", 0.5, 0, 0.25], ["Ge", "8g", 0, 0.2197, 0.25], ["Ge", "8j", 0.164, 0.0973, 0]], "relaxed_in": "r²SCAN", "starting_structure": "a calculated one from the Materials Project"}, "ground_state": {"method": "r²SCAN", "program": "our DFT code", "energy_above_hull_meV_per_atom": 4, "magnetic_order_without_4f_moments": "none"}, "notes_on_the_results": {"notes": ["The plasma frequency is 2.86 eV along c, 2.64 along b and 2.35 along a, with a root mean square of 2.62. On their own k-mesh, these sums have 0.41 states per eV and atom at the Fermi level.", "The resistivity times λ is 23.4 × 10⁻¹⁶ Ω m² along c, 24.5 along b and 34.0 along a, with a harmonic mean of 26.6.", "The remaining notes are on the crystal's structure and ground state.", "The crystal's relaxation began in space group C2/c with 20 atoms in the primitive cell, and ended within 0.03 Å of the higher symmetry of space group Ibam.", "Learned potentials relaxed some other structures of this formula and put them higher, and DFT didn't calculate them, so one may still be lower."]}, "run_times": {"this_property": ["Our DFT code, r²SCAN single point with band energies, 13 runs (20 atoms, 144 k-points): from 27 s (bands at 72 k-points) to 3.4 min (bands at 982 k-points) on 16 vCPUs (AMD EPYC), summing to 23 min.", "BoltzTraP2, band interpolation and Boltzmann transport, 4 runs (20 atoms, 7 bands): from 2 s (72 irreducible k-points) to 7 s (1,256 irreducible k-points) on 4 vCPUs (Intel Xeon), summing to 16 s.", "BoltzTraP2, band interpolation and Boltzmann transport (20 atoms, 7 bands, 3,928 irreducible k-points): 36 s on 32 vCPUs (AMD EPYC).", "Together these used 6.4 vCPU-hours."]}}